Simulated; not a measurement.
{"formula": "NiPd2Pt2", "space_group": "R-3m", "property": "relaxed structure and formation energy", "method": {"name": "r²SCAN", "program": "dft", "known_error": "On magnetic metals in our tests, it missed measured formation enthalpies by 0.08 eV per atom and volumes by 2% on average. Its competing phases and elements may have used any of our builds. Put on one zero, their energies agreed within 0.13 meV per atom in nine of ten, but about one magnetic run in fifty ended in another state."}, "notes": ["A learned potential took the relaxation's first steps, and DFT finished it. No distortion of lower symmetry was looked for, except any that an order of spins or orbitals brings, so the crystal may be unstable against one.", "The values with spin–orbit coupling rest on a further run, with no atom moved and the spins started along c. All the others leave it out.", "The hull is built from a list of measured and predicted phases of these elements, in the same method. Most of those were relaxed by a learned potential and then loosely by DFT, which in a few left the potential's cell as it was.", "In our tests the cohesive energies of 22 transition metals missed by 0.4 eV per atom on average, and a compound carries its elements' errors in proportion.", "The states at the Fermi level are averaged over about 0.1 eV.", "The formation energy is relative to ferromagnetic fcc Ni, fcc Pd (ferromagnetic in r²SCAN, unlike the real metal; the moments lower that metal by about 10 meV per Pd atom) and fcc Pt.", "r²SCAN can give a metal moments that are too large, or that the real one lacks, and can choose the wrong order."], "structure": {"cell": {"a": 2.739, "c": 33.359}, "sites": [["Ni", "3a", 0, 0, 0], ["Pd", "6c", 0, 0, 0.1324], ["Pt", "6c", 0, 0, 0.395]], "relaxed_in": "r²SCAN", "before_relaxation": {"source": "a calculated one from the Alexandria database", "space_group": "R-3m", "cell": {"a": 2.765, "c": 33.558}, "sites": [["Ni", "3a", 0, 0, 0], ["Pd", "6c", 0, 0, 0.1322], ["Pt", "6c", 0, 0, 0.3951]]}}, "values": {"formation_energy_eV_per_atom": -0.086, "energy_above_hull_meV_per_atom": 10, "cohesive_energy_eV_per_atom": 4.93, "band_gap_eV": 0.0, "states_at_fermi_level_per_eV_per_atom": 0.86, "unenhanced_sommerfeld_coefficient_mJ_per_K2_per_mol_of_atoms": 2.02, "density_g_per_cm3": 15.21, "volume_Å3_per_atom": 14.45, "magnetic_order": "ferromagnetic", "kind_of_order_is_decided_in_this_method": true, "net_moment_μB_per_formula_unit": 2.35, "formation_energy_with_spin_orbit_eV_per_atom": -0.079, "band_gap_with_spin_orbit_eV": 0.0, "states_at_fermi_level_with_spin_orbit_per_eV_per_atom": 0.93, "dimensions_of_bonding": 3, "is_polar": false, "nearest_neighbours_Å": {"Ni–Pt": 2.6, "Pd–Pd": 2.74}, "neighbours": {"Ni": "6 Pt at 2.60 Å and 6 Ni at 2.74 Å [cuboctahedron]", "Pd": "9 Pd (6 at 2.74 and 3 at 2.78 Å) and 3 Pt at 2.84 Å [cuboctahedron]", "Pt": "3 Ni at 2.60 Å, 6 Pt at 2.74 Å and 3 Pd at 2.84 Å [anticuboctahedron]"}, "lowest_mixture_of_other_formulas": [{"formula": "NiPdPt2", "space_group": "P4/mmm", "share_of_atoms": 0.8, "formation_energy_eV_per_atom": -0.12, "structure_is_from": "Alexandria"}, {"formula": "Pd", "share_of_atoms": 0.2}], "energy_above_that_mixture_meV_per_atom": 10}, "notes_on_the_results": {"notes": ["Another structure of this formula, one built by analogy with a form of CoPd₂Pt₂, in space group I4/mmm, lies 10 meV per atom below the crystal. That structure has a formation energy of −0.096 eV per atom and 14.3 Å³ per atom, and is listed with 5 atoms in its primitive cell. On its own mesh of k-points, that structure's gap is zero in r²SCAN."]}, "run_times": {"relaxation_and_ground_state": ["The learned potential PET-OMat, first guess at the structure, which DFT may not use (5 atoms): 7 s on 4 vCPUs (AMD EPYC).", "r²SCAN single point, 10 runs: from 6 s (5 atoms, 675 k-points, light settings) to 33 s (5 atoms, 1,568 k-points, spin-polarised) on 4 vCPUs, summing to 2.7 min.", "r²SCAN single point, 7 runs (spin-polarised): from 12 s (10 atoms, 392 k-points, light settings) to 44 s (20 atoms, 400 k-points, light settings) on 16 vCPUs (AMD EPYC), summing to 2.6 min.", "r²SCAN relaxation, 2 runs (spin-polarised): 13 s (5 atoms, 675 k-points, 6 steps) and 17 s (10 atoms, 800 k-points, 4 steps) on 16 vCPUs (AMD EPYC).", "r²SCAN single point with band energies (5 atoms, 1,600 k-points, bands at 315 k-points, spin-polarised): 19 s on 16 vCPUs (AMD EPYC).", "r²SCAN single point with density of states (5 atoms, 289 k-points, 2,312-point k-mesh for the density of states, spin-polarised): 31 s on 4 vCPUs (AMD EPYC).", "r²SCAN+SOC single point with density of states (5 atoms, 289 k-points, 2,312-point k-mesh for the density of states): 26 s on 16 vCPUs (AMD EPYC).", "Together these used 75 vCPU-minutes."]}}